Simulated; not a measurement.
{"material": "amorphous SiO₂/largely crystalline HfO₂ with an oxide layer of 75% Rb and 25% Ta", "family": "dipole layers between amorphous silica and largely crystalline hafnia", "design": {"dopant": "Ta", "codopant": "Rb", "share": 75}, "added_cations_1e14_per_cm2": {"Rb": 5.44, "Ta": 1.81}, "method": "Learned potentials made this structure. NEP89 quenched the two films, and PET-MAD relaxed them, and then, with every mass set to 25 u, melted the middle of the stack at 5000 K, held it at 3200 K for 4.5 ps, cooled it to 1400 K in 9 ps and then to 100 K, and relaxed it. r²SCAN at 500 eV (PAW, Γ point, dipole correction) then relaxed it for up to 12 steps, towards 0.12 eV/Å. Atoms tagged 0 stayed where the potentials put them, and those tagged 2 moved as one body. The undoped stacks' and crystalline oxides' values were calculated beforehand in the DFT code, with the same PAW files. A threshold shift is the vacuum step of a blank, which is the same stack with a layer of HfO₂, less this stack's.", "check_against_measurements": "This method missed its check: for six elements, differences between mean shifts were 0.32 V off, where 0.25 was allowed and predicting no change gives 0.44. That supports a large change's direction, and not its size. The other quantities are unchecked. No measured shift was compared for Rb.", "limits": "There is no silicon channel, gate metal or fixed charge, and the layer was put at the interface by hand. The potentials have no explicit long-range electrostatics. PET-MAD's energies favour large dipoles more than r²SCAN's do, so it probably exaggerates differences between layers. The slab's free faces can set its gap. The melt's height is fixed by an assumed volume for each oxide, which the added thickness mostly repeats.", "note": "This is one small glass. Its step scatters from glass to glass by 0.6 to 1.2 V, depending on the layer, so only the mean of many is a prediction. A state's shares are as the DFT code divides it among the atoms, and another division would give other shares.", "zero_of_the_shifts": "The blank only adds HfO₂ to HfO₂, which should shift nothing, yet its vacuum step lies 0.26 ± 0.05 V from that of the stack with no layer, for an unknown cause. So the zero of these shifts is unsure by about that much, and those from the blank were mostly more negative than the measured ones.", "threshold_shift_of_all_cells_V": {"mean": -1.514, "standard_error": 0.102, "cells": 122, "mean_from_the_stack_with_no_layer": -1.242}, "r2SCAN": {"vacuum_step_hafnia_less_silica_eV": 2.663, "slab_gap_eV": 1.406, "highest_filled_state_shares": {"O": 0.96, "Si": 0.0, "Hf": 0.03, "Ta": 0.01, "Rb": 0.01}, "lowest_empty_state_shares": {"O": 0.71, "Si": 0.24, "Hf": 0.0, "Ta": 0.0, "Rb": 0.05}, "threshold_shift_V": -5.048, "largest_force_left_eV_per_angstrom": 0.119, "dopants": {"Rb": {"effective_coordination_number": 4.93, "oxygen_bond_angstrom": 2.825, "share_of_its_oxygens_on_Si": 0.38, "share_of_its_oxygens_on_Hf": 0.54}, "Ta": {"effective_coordination_number": 5.35, "oxygen_bond_angstrom": 1.973, "share_of_its_oxygens_on_Si": 0.08, "share_of_its_oxygens_on_Hf": 0.75}}, "Si_O_Si_bridges": 47, "oxygens_on_one_Si": 2, "O_O_bonds": 0}, "structure_from_the_learned_potentials": {"cell_angstrom": [10.5, 10.5, 30.0], "elements": "O Si Si Si O O O Si O O O Si Si O Si O Si Si Si O Si O O Si O O O Si Si O O O O O Si O O Si O O Si O O O O Si O O Si O O O O Si O Si O O O Si Si O O Si O O O O O O O O Hf O O Hf O O O O Hf O O Hf Hf O Hf O O O Hf O Hf O O O O O Hf O Hf O O O Hf O O Hf O O Hf Hf O O Hf O O O O Hf Hf O O O O Hf O Hf O O Hf O O O Hf O O O Hf O Hf O O Hf O O O Ta Ta O O Rb O Rb O Rb Rb Rb Rb O", "tags": "1110001111100100011011100101100111000101100000110010101100000111001000012121221112122112221111122121211122121111212222112211112222121122222211211111111111111111", "positions_angstrom": [[4.235, 2.534, 12.396], [4.487, 3.961, 11.64], [6.334, 7.486, 9.371], [1.159, 3.825, 6.186], [6.919, 7.622, 6.202], [6.469, 1.469, 6.423], [10.218, 4.17, 10.145], [8.982, 3.658, 11.08], [10.189, 0.042, 12.806], [7.836, 0.602, 11.446], [5.491, 8.688, 10.104], [8.874, 3.632, 6.512], [10.361, 4.846, 8.687], [4.247, 0.116, 13.747], [3.841, 4.795, 5.99], [1.033, 4.197, 7.773], [7.846, 0.888, 7.101], [7.288, 1.337, 10.064], [4.778, 10.158, 10.007], [4.77, 3.497, 5.591], [6.918, 5.52, 11.806], [10.067, 0.958, 10.316], [2.021, 9.175, 13.428], [8.081, 8.376, 7.086], [1.217, 0.791, 8.423], [8.439, 4.983, 11.839], [1.856, 8.238, 7.604], [3.558, 9.147, 14.138], [0.575, 10.423, 9.621], [8.982, 2.022, 6.805], [10.392, 9.069, 9.055], [6.082, 4.134, 11.653], [3.934, 5.306, 12.393], [6.33, 6.304, 13.082], [2.26, 1.358, 7.32], [3.602, 4.779, 7.589], [3.718, 9.927, 8.813], [9.375, 1.02, 11.782], [2.317, 4.683, 5.398], [7.863, 2.863, 10.169], [3.679, 1.024, 12.529], [7.567, 8.204, 8.645], [1.594, 2.268, 6.171], [10.159, 4.002, 5.56], [4.715, 6.122, 5.668], [6.066, 3.047, 6.474], [4.56, 5.564, 14.988], [5.7, 1.0, 9.973], [0.318, 7.854, 8.079], [0.245, 6.421, 8.853], [1.394, 9.806, 10.914], [8.157, 9.908, 6.544], [2.062, 1.187, 12.634], [4.162, 3.597, 8.531], [9.472, 2.581, 12.208], [4.743, 6.241, 13.608], [7.372, 3.883, 5.95], [3.384, 2.216, 8.132], [7.768, 0.681, 8.686], [3.17, 9.232, 7.437], [5.41, 7.195, 6.678], [3.95, 3.948, 10.102], [6.76, 6.446, 10.498], [1.285, 10.269, 12.494], [5.585, 6.609, 8.193], [2.811, 0.039, 6.544], [3.91, 10.488, 11.306], [9.612, 7.793, 6.958], [8.996, 4.578, 7.834], [4.389, 8.449, 6.746], [5.712, 3.369, 8.046], [4.176, 7.796, 13.413], [4.119, 0.004, 24.174], [1.802, 3.565, 18.926], [5.592, 0.005, 22.789], [3.124, 10.485, 20.441], [2.827, 8.761, 24.546], [8.112, 7.003, 22.594], [7.546, 4.401, 18.669], [9.72, 7.106, 18.827], [0.392, 1.754, 19.244], [8.115, 3.504, 22.596], [9.437, 8.762, 20.721], [4.12, 3.504, 24.176], [6.704, 5.257, 23.08], [4.239, 5.177, 20.718], [0.355, 5.259, 19.215], [5.587, 7.005, 22.787], [0.02, 1.754, 24.597], [0.02, 8.755, 24.599], [5.588, 1.512, 18.609], [7.239, 2.124, 17.616], [8.257, 3.499, 20.536], [1.752, 1.739, 20.947], [1.73, 5.212, 20.975], [2.866, 0.005, 22.588], [5.267, 8.753, 24.602], [4.222, 8.678, 20.86], [9.372, 3.504, 24.177], [6.97, 1.868, 20.784], [1.453, 5.259, 23.075], [6.94, 8.72, 21.009], [10.178, 4.918, 17.3], [9.778, 3.449, 19.253], [1.457, 1.756, 23.073], [0.336, 7.007, 22.784], [6.853, 10.295, 18.979], [6.707, 1.754, 23.082], [4.281, 1.621, 20.341], [9.481, 1.654, 20.763], [5.656, 8.635, 19.434], [8.386, 7.054, 20.456], [5.592, 3.505, 22.79], [6.899, 5.222, 20.984], [1.456, 8.757, 23.072], [0.341, 0.006, 22.783], [0.018, 5.256, 24.599], [5.265, 5.256, 24.602], [1.467, 9.033, 17.412], [3.172, 3.423, 20.376], [9.369, 7.005, 24.176], [8.118, 10.498, 22.596], [4.846, 3.548, 18.819], [1.686, 8.861, 20.791], [9.464, 5.356, 20.734], [8.34, 0.006, 20.427], [2.864, 3.507, 22.592], [9.374, 0.002, 24.176], [8.078, 5.257, 24.55], [8.081, 1.757, 24.551], [0.467, 8.65, 19.159], [2.824, 5.26, 24.546], [1.715, 6.856, 19.053], [9.89, 10.431, 18.928], [6.705, 8.755, 23.08], [2.86, 7.014, 22.59], [0.339, 3.507, 22.784], [2.828, 1.757, 24.545], [4.116, 7.006, 24.175], [5.268, 1.754, 24.602], [3.096, 6.88, 20.495], [2.052, 0.595, 18.738], [8.078, 8.754, 24.552], [5.76, 5.291, 19.31], [6.979, 7.092, 18.947], [8.234, 3.91, 15.639], [3.646, 9.042, 15.714], [8.766, 3.414, 17.293], [2.856, 10.439, 17.019], [4.496, 6.92, 18.891], [4.334, 1.302, 17.034], [8.225, 6.622, 16.407], [4.282, 9.957, 18.691], [9.762, 10.338, 16.037], [1.92, 0.774, 15.746], [5.746, 2.958, 15.275], [2.729, 6.653, 16.652], [2.64, 7.176, 10.751], [1.696, 3.395, 15.965], [10.142, 2.084, 17.229]]}, "structure_after_r2SCAN": {"cell_angstrom": [10.5, 10.5, 30.0], "elements": "O Si Si Si O O O Si O O O Si Si O Si O Si Si Si O Si O O Si O O O Si Si O O O O O Si O O Si O O Si O O O O Si O O Si O O O O Si O Si O O O Si Si O O Si O O O O O O O O Hf O O Hf O O O O Hf O O Hf Hf O Hf O O O Hf O Hf O O O O O Hf O Hf O O O Hf O O Hf O O Hf Hf O O Hf O O O O Hf Hf O O O O Hf O Hf O O Hf O O O Hf O O O Hf O Hf O O Hf O O O Ta Ta O O Rb O Rb O Rb Rb Rb Rb O", "tags": "1110001111100100011011100101100111000101100000110010101100000111001000012121221112122112221111122121211122121111212222112211112222121122222211211111111111111111", "positions_angstrom": [[4.227, 2.415, 12.4], [4.449, 3.855, 11.662], [6.331, 7.48, 9.386], [1.159, 3.825, 6.186], [6.919, 7.622, 6.202], [6.469, 1.469, 6.423], [10.193, 4.188, 10.145], [8.94, 3.656, 11.07], [10.082, 0.009, 12.763], [7.776, 0.621, 11.422], [5.515, 8.701, 10.086], [8.874, 3.632, 6.512], [10.361, 4.846, 8.687], [4.078, -0.066, 13.815], [3.841, 4.795, 5.99], [1.033, 4.197, 7.773], [7.846, 0.888, 7.101], [7.242, 1.348, 10.051], [4.761, 10.142, 10.026], [4.77, 3.497, 5.591], [6.844, 5.472, 11.805], [10.003, 0.965, 10.279], [1.897, 8.988, 13.254], [8.081, 8.376, 7.086], [1.217, 0.791, 8.423], [8.388, 4.976, 11.826], [1.856, 8.238, 7.604], [3.338, 8.959, 14.136], [0.554, 10.44, 9.639], [8.982, 2.022, 6.805], [10.392, 9.069, 9.055], [6.032, 4.089, 11.567], [3.866, 5.163, 12.439], [6.226, 6.224, 13.075], [2.26, 1.358, 7.32], [3.602, 4.779, 7.589], [3.718, 9.927, 8.813], [9.321, 1.017, 11.76], [2.317, 4.683, 5.398], [7.841, 2.872, 10.126], [3.634, 0.908, 12.599], [7.567, 8.204, 8.645], [1.594, 2.268, 6.171], [10.159, 4.002, 5.56], [4.715, 6.122, 5.668], [6.066, 3.047, 6.474], [4.437, 5.588, 15.046], [5.662, 1.002, 9.919], [0.318, 7.854, 8.079], [0.245, 6.421, 8.853], [1.346, 9.86, 10.931], [8.157, 9.908, 6.544], [2.024, 1.134, 12.675], [4.162, 3.597, 8.531], [9.452, 2.581, 12.172], [4.642, 6.168, 13.634], [7.372, 3.883, 5.95], [3.384, 2.216, 8.132], [7.768, 0.681, 8.686], [3.17, 9.232, 7.437], [5.41, 7.195, 6.678], [3.909, 3.875, 10.104], [6.751, 6.436, 10.504], [1.187, 10.25, 12.56], [5.585, 6.609, 8.193], [2.811, 0.039, 6.544], [3.924, 10.443, 11.335], [9.612, 7.793, 6.958], [8.996, 4.578, 7.834], [4.389, 8.449, 6.746], [5.712, 3.369, 8.046], [4.065, 7.695, 13.335], [3.143, -0.514, 23.943], [0.86, 3.054, 18.718], [4.615, -0.513, 22.558], [2.163, 9.98, 20.235], [1.85, 8.244, 24.315], [7.135, 6.486, 22.363], [6.618, 3.942, 18.384], [8.778, 6.586, 18.597], [-0.57, 1.242, 19.056], [7.139, 2.986, 22.364], [8.527, 8.241, 20.486], [3.143, 2.987, 23.945], [5.727, 4.74, 22.849], [3.29, 4.681, 20.497], [-0.585, 4.747, 19.003], [4.61, 6.488, 22.555], [-0.956, 1.236, 24.366], [-0.956, 8.238, 24.368], [4.72, 1.033, 18.503], [6.346, 1.626, 17.432], [7.306, 2.997, 20.305], [0.781, 1.213, 20.711], [0.775, 4.709, 20.724], [1.89, -0.512, 22.357], [4.291, 8.236, 24.371], [3.283, 8.178, 20.656], [8.395, 2.986, 23.946], [5.974, 1.393, 20.456], [0.477, 4.741, 22.844], [6.014, 8.216, 20.774], [9.268, 4.399, 17.055], [8.827, 2.934, 19.014], [0.48, 1.239, 22.842], [-0.641, 6.49, 22.553], [5.903, 9.776, 18.764], [5.73, 1.237, 22.851], [3.314, 1.12, 20.135], [8.498, 1.136, 20.544], [4.7, 8.125, 19.229], [7.445, 6.543, 20.248], [4.615, 2.988, 22.558], [5.959, 4.698, 20.745], [0.479, 8.239, 22.841], [-0.636, -0.511, 22.552], [-0.958, 4.738, 24.368], [4.288, 4.738, 24.371], [0.617, 8.536, 17.155], [2.224, 2.93, 20.177], [8.393, 6.488, 23.945], [7.141, 9.981, 22.365], [3.924, 3.064, 18.594], [0.747, 8.341, 20.523], [8.519, 4.839, 20.503], [7.408, -0.539, 20.204], [1.888, 2.989, 22.361], [8.398, -0.515, 23.944], [7.101, 4.74, 24.319], [7.104, 1.239, 24.32], [-0.467, 8.118, 18.912], [1.848, 4.743, 24.314], [0.784, 6.336, 18.778], [8.956, 9.906, 18.683], [5.728, 8.238, 22.848], [1.883, 6.497, 22.359], [-0.638, 2.99, 22.553], [1.851, 1.24, 24.314], [3.14, 6.489, 23.944], [4.292, 1.237, 24.371], [2.137, 6.38, 20.272], [1.11, 0.142, 18.478], [7.101, 8.237, 24.321], [4.822, 4.803, 19.1], [6.03, 6.592, 18.748], [7.343, 3.34, 15.358], [3.169, 8.673, 15.666], [7.87, 2.911, 17.046], [1.998, 9.977, 16.852], [3.542, 6.419, 18.677], [3.385, 0.884, 16.918], [7.238, 6.128, 16.284], [3.304, 9.426, 18.476], [8.894, 9.831, 15.853], [1.185, 0.152, 15.352], [4.722, 2.805, 15.513], [1.986, 6.247, 16.428], [2.035, 6.98, 11.3], [0.909, 2.81, 15.971], [9.251, 1.578, 16.99]]}, "run_times": ["melt and quench of 2 cells with the learned potential PET-MAD, 64 runs (160 atoms): 2,483 to 6,581 s each on 4 vCPUs (AMD EPYC, Intel Xeon).", "r²SCAN relaxation, 122 runs (160 atoms): 119 to 1,539 s each on 16 vCPUs (AMD EPYC, Intel Xeon).", "HSE06 single point, 3 runs (160 atoms): 380 to 467 s each on 16 vCPUs (AMD EPYC)."]}